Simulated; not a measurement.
{"formula": "RbMgCdF6", "space_group": "C2/m", "property": "Bader charges", "method": {"name": "r²SCAN, with Bader's analysis of the density", "program": "our DFT code", "known_error": "In our tests on over 100 crystals, our DFT code's and VASP's mean charges of an element differed by 0.01 e in the median, and by about 0.3 e at most, in perchlorates, where our DFT code's match a calculation with all the electrons."}, "notes": ["Sites are numbered by element in the order of the structure's list, and are given only where an element's atoms differ by 0.05 e or more.", "A Bader charge is not an oxidation state: in a salt it's usually smaller, and in an alloy it also counts how the atoms share the space.", "Our own script averages the atoms' charges, and gives any maximum of the density on a bond between two like atoms of a non-metal or metalloid to those atoms.", "The remaining notes are on the crystal's structure and ground state.", "Where the moments lie on non-metals, the gap in r²SCAN can be far narrower than a hybrid functional's.", "r²SCAN can choose the wrong magnetic order, or give one to a crystal that really has none."], "caution": "The crystal's structure or ground state is in some doubt; see the notes after the results.", "structure": {"cell": {"a": 11.488, "b": 7.466, "c": 7.598, "beta": 123.44}, "sites": [["Rb", "4i", 0.3931, 0, 0.603], ["Mg", "4e", 0.25, 0.25, 0], ["Cd", "2a", 0, 0, 0], ["Cd", "2c", 0, 0, 0.5], ["F", "4i", 0.1086, 0, 0.3377], ["F", "4i", 0.2075, 0, 0.0146], ["F", "8j", 0.1058, 0.2997, 0.0784], ["F", "8j", 0.1227, 0.2406, 0.6984]], "relaxed_in": "r²SCAN", "starting_structure": "a calculated one from the Alexandria database"}, "values": {"mean_charges_e": {"Rb": 0.93, "Mg": 1.79, "Cd": 1.52, "F": -0.71}, "charges_of_unlike_sites_e": {"F1": -0.77, "F2": -0.86, "F3": -0.5, "F4": -0.8}, "mean_basin_volumes_Å3": {"Rb": 26.2, "Mg": 4.5, "Cd": 14.1, "F": 15.1}}, "ground_state": {"method": "r²SCAN", "program": "our DFT code", "energy_above_hull_meV_per_atom": 82, "magnetic_order": "antiferromagnetic", "kind_of_order_is_decided_in_this_method": false}, "notes_on_the_results": {"notes": ["The remaining notes are on the crystal's structure and ground state.", "The crystal's relaxation began in space group Imma with 18 atoms in the primitive cell, and didn't keep that symmetry.", "Against the structure on which the magnetic orders were first compared, the lowest one's relaxation strains the crystal by up to 6.6% and shifts atoms by up to 0.45 Å."]}, "run_times": {"this_property": ["Our DFT code, r²SCAN single point with Bader charges (36 atoms, 192 k-points, spin-polarised): 46 s on 16 vCPUs (AMD EPYC)."]}}